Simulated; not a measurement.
{"formula": "VPt12Sn3", "space_group": "P4/mmm", "property": "magnetic ground state among collinear orders", "method": {"name": "r²SCAN", "program": "dft", "known_error": "On metals of V to Ni other than oxides and halides in our tests, it told rightly whether a magnet has a net moment or is an antiferromagnet in 82 of 96, made strong magnets' net moments 14% too large on average, and gave moments to 13 of 22 that have no magnetic order. Its competing phases and elements may have used any of our builds. Put on one zero, their energies agreed within 0.13 meV per atom in nine of ten, but about one magnetic run in fifty ended in another state."}, "notes": ["The moments are spins alone, and a site's is that within a sphere whose radius is about 0.4 of its atom's shortest bond.", "A label such as Pt1 counts that element's sites, in the structure's order.", "The values with spin–orbit coupling rest on a further run, with no atom moved and the spins started along c. All the others leave it out.", "The polarisation is averaged over about 0.1 eV.", "Moments that are too large can reverse the polarisation's sign, as they do in iron.", "In our tests r²SCAN made most magnetic metals' net moments too large, a few by over half. A weak moment can be several times too large, and even a large one may not be real."], "caution": "Some of these results are doubtful; see the notes after them.", "values": {"magnetic_order": "ferromagnetic", "kind_of_order_is_decided_in_this_method": false, "net_moment_μB_per_formula_unit": 1.28, "magnetisation_T": 0.058, "site_moments_μB": {"V": 1.47, "Pt1": -0.08}, "spin_polarisation_at_fermi_level_percent": 16, "with_spin_orbit": {"sizes_of_spin_moments_μB": {"V": 1.48}, "net_spin_moment_μB_per_formula_unit": 1.3}, "without_it_on_the_same_k_points": {"sizes_of_spin_moments_μB": {"V": 1.47}, "net_spin_moment_μB_per_formula_unit": 1.25}, "list_of_orders": [{"order": "parallel spins", "energy_meV_per_magnetic_atom": 0}, {"order": "spins opposed in none of the V–V pairs at 3.99 Å and all at 16.01 Å", "energy_meV_per_magnetic_atom": 0.1}, {"order": "spins opposed in all of the V–V pairs at 3.99 Å and all at 16.01 Å", "energy_meV_per_magnetic_atom": 40}, {"order": "spins opposed in all of the V–V pairs at 3.99 Å and none at 16.01 Å", "energy_meV_per_magnetic_atom": 40}]}, "structure": {"cell": {"a": 3.99, "c": 16.015}, "sites": [["V", "1a", 0, 0, 0], ["Pt", "1c", 0.5, 0.5, 0], ["Pt", "1d", 0.5, 0.5, 0.5], ["Pt", "2h", 0.5, 0.5, 0.2458], ["Pt", "4i", 0, 0.5, 0.1171], ["Pt", "4i", 0, 0.5, 0.3729], ["Sn", "1b", 0, 0, 0.5], ["Sn", "2g", 0, 0, 0.2458]], "relaxed_in": "r²SCAN", "starting_structure": "a calculated one from the Alexandria database"}, "ground_state": {"method": "r²SCAN", "program": "dft", "energy_above_hull_meV_per_atom": 4}, "notes_on_the_results": {"notes": ["By their coarse meshes of k-points, the list's energies can be several meV off.", "The magnetic order is undecided, since the lowest states are too close to rank with confidence. One of them has opposed spins and no net moment, and the values are for another.", "This is the lowest state found from eight collinear starts. The list's distances and energies, per V, are from rougher runs with fewer k-points, on the structure relaxed from parallel spins. With the full k-points, and relaxed only where that promised a gain, the best other state lies within 0.1 meV per V of it. The list leaves out further states, from +42 up."]}}